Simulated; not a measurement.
{"formula": "Ba2GeSbAs", "space_group": "P2_1/m", "property": "Bader charges", "method": {"name": "r²SCAN+rVV10, with Bader's analysis of the density", "program": "our DFT code", "known_error": "In our tests on over 100 crystals, our DFT code's and VASP's mean charges of an element differed by 0.01 e in the median, and by about 0.3 e at most, in perchlorates, where our DFT code's match a calculation with all the electrons."}, "notes": ["A Bader charge is not an oxidation state: in a salt it's usually smaller, and in an alloy it also counts how the atoms share the space.", "Our own script averages the atoms' charges, and gives any maximum of the density on a bond between two like atoms of a non-metal or metalloid to those atoms.", "Electrons between the atoms, as in an electride, count as an atom's unless the density has a maximum there.", "The values leave out spin–orbit coupling."], "caution": "The crystal's structure or ground state is in some doubt; see the notes after the results.", "structure": {"cell": {"a": 7.789, "b": 4.657, "c": 10.155, "beta": 105.03}, "sites": [["Ba", "2e", 0.2368, 0.25, 0.4147], ["Ba", "2e", 0.241, 0.25, 0.9754], ["Ge", "2e", 0.5354, 0.25, 0.8016], ["Sb", "2e", 0.6519, 0.25, 0.3059], ["As", "2e", 0.8433, 0.25, 0.8055]], "relaxed_in": "r²SCAN+rVV10", "starting_structure": "a calculated one from the Alexandria database"}, "values": {"mean_charges_e": {"Ba": 1.31, "Ge": -0.28, "Sb": -0.99, "As": -1.34}, "mean_basin_volumes_Å3": {"Ba": 30.7, "Ge": 26.1, "Sb": 50.5, "As": 39.9}}, "ground_state": {"method": "r²SCAN+rVV10", "program": "our DFT code", "energy_above_hull_meV_per_atom": 70, "magnetic_order": "none"}, "notes_on_the_results": {"notes": ["The remaining notes are on the crystal's structure and ground state.", "Started from a learned potential's guess instead, DFT relaxes the crystal into another form, with space group P2_1/m and 34.49 Å³ per atom, which is 13 meV per atom lower, and which the energy above the hull doesn't count."]}, "run_times": {"this_property": ["Our DFT code, r²SCAN+rVV10 single point with Bader charges (10 atoms, 270 k-points): 25 s on 16 vCPUs (AMD EPYC)."]}}